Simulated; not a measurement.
{"formula": "Cs3CdBr5", "space_group": "I4/mcm", "property": "Seebeck coefficient against doping and temperature", "of": {"carriers": "electrons"}, "method": {"name": "Boltzmann equation at a constant relaxation time, on r²SCAN's bands with spin–orbit coupling and without rVV10", "program": "The DFT code and BoltzTraP2 26.3.1", "known_error": "In our only tests with gaps over 1 eV in r²SCAN, on three oxides and TiCoSb, whose gaps reach 2.2 eV, it fell short of all 14 measured coefficients, typically by a third. Our checks add no k-points between the lines that a note describes, so a value can occasionally be off by several times what they show, above all where many bands cross near an edge, as in a supercell."}, "notes": ["Each mass is that of one parabolic band with as many electrons and the same conductivity or Seebeck coefficient.", "The values without an axis are for grains of all orientations side by side.", "While one sign of carrier conducts, the coefficient depends on how the relaxation time changes with energy, and not on its length. The second set of values has scattering in proportion to the density of states, which in doped crystals missed measurements by more, nearly always falling short, and sometimes had the wrong sign.", "The highest power factor is sought among the dopings of 10¹⁷ to 10²¹ per cm³ that give the coefficient the carriers' own sign, and leave the Fermi level within 0.5 eV of the gap.", "Doping only moves the Fermi level in the static crystal's bands, which is crude at 10²¹ per cm³. Phonon drag and polarons are left out, and whether the crystal can be so doped or so heated isn't calculated.", "The remaining notes are on the crystal's structure and ground state.", "The gap of a halide in r²SCAN+rVV10 is typically 25 to 35% too narrow, by our tests."], "values": {"net_doping_per_cm3": [1e+18, 1e+19, 1e+20, 1e+21], "seebeck_coefficient_microvolt_per_K": {"300 K": [-405, -214, -71, -9], "600 K": [-497, -301, -128, -16], "900 K": [-551, -354, -169, -26]}, "seebeck_coefficient_with_scattering_by_density_of_states_microvolt_per_K": {"300 K": [-356, -168, -36, 32], "600 K": [-441, -246, -75, 45], "900 K": [-490, -294, -109, 41]}, "seebeck_coefficient_by_axis_microvolt_per_K": {"a": {"300 K": [-405, -214, -70, -12], "600 K": [-497, -301, -128, -22], "900 K": [-552, -355, -171, -33]}, "c": {"300 K": [-405, -214, -71, -3], "600 K": [-497, -301, -127, -4], "900 K": [-550, -353, -167, -11]}}, "conductivity_over_relaxation_time_1e18_per_ohm_m_s": {"300 K": [0.053, 0.52, 4.6, 21], "600 K": [0.048, 0.47, 4.3, 19], "900 K": [0.042, 0.41, 3.7, 17]}, "conductivity_over_relaxation_time_by_axis_1e18_per_ohm_m_s": {"a": {"300 K": [0.051, 0.5, 4.4, 20], "600 K": [0.046, 0.45, 4.1, 19], "900 K": [0.04, 0.39, 3.6, 17]}, "c": {"300 K": [0.058, 0.57, 5.0, 22], "600 K": [0.052, 0.51, 4.6, 19], "900 K": [0.045, 0.45, 4.0, 17]}}, "fermi_level_above_the_conduction_band_bottom_eV": {"300 K": [-0.06, 0.01, 0.14, 0.47], "600 K": [-0.17, -0.05, 0.12, 0.45], "900 K": [-0.31, -0.13, 0.08, 0.42]}, "conductivity_mass_in_electron_masses": {"300 K": [0.53, 0.54, 0.61, 1.4], "600 K": [0.59, 0.59, 0.66, 1.5], "900 K": [0.68, 0.69, 0.76, 1.7]}, "seebeck_mass_in_electron_masses": {"300 K": [0.5, 0.5, 0.52, null], "600 K": [0.51, 0.51, 0.53, 0.26], "900 K": [0.52, 0.52, 0.53, 0.29]}, "highest_power_factor_over_relaxation_time_1e10_W_per_m_K2_s": {"300 K": 2.8, "600 K": 7.0, "900 K": 11}, "doping_at_that_power_factor_per_cm3": {"300 K": 3e+19, "600 K": 7e+19, "900 K": 1e+20}, "seebeck_coefficient_at_that_power_factor_microvolt_per_K": {"300 K": -136, "600 K": -148, "900 K": -164}, "gap_of_these_bands_eV": 3.58}, "structure": {"cell": {"a": 9.419, "c": 15.826}, "sites": [["Cs", "4a", 0, 0, 0.25], ["Cs", "8h", 0.1526, 0.6526, 0], ["Cd", "4b", 0, 0.5, 0.25], ["Br", "4c", 0, 0, 0], ["Br", "16l", 0.155, 0.655, 0.3489]], "relaxed_in": "r²SCAN+rVV10", "starting_structure": "a measured one from the Crystallography Open Database"}, "ground_state": {"method": "r²SCAN+rVV10", "program": "dft", "energy_above_hull_meV_per_atom": 12, "magnetic_order": "none"}, "notes_on_the_results": {"notes": ["The bands have a gap of 3.58 eV, against a gap of 3.71 eV without spin–orbit coupling.", "Within 0.3 eV of their bottom, the conduction bands have minima at Γ (one valley).", "The sums count the calculated bands' states within 1.2 eV of the band edges, with BoltzTraP2's limit on the Fermi function's argument (fd._FD_XMAX) set to 60. For the second set, our script finds the mean squared velocity at each energy in bins of 0.005 meV, on up to eight randomly shifted k-meshes.", "BoltzTraP2 interpolated the bands from 559 k-points that symmetry leaves distinct, and misses further points near the edges by about 1 meV. The crystal's lattice planes lie up to 8.1 Å apart, so each k-point near a band edge was put on a line of 16 across the zone, at right angles to those planes. As a check, the sums were repeated with lines of half as many, with other random shifts. That changes the given tables of Seebeck coefficients and conductivities by 3% or less, with a coefficient's size taken as at least 86 μV/K and at most 500. Any that it changes by over 5%, or doesn't give, is null, as is an axis's coefficient wherever its conductivity is. So is any mass or power factor that rests on one, or itself changes by over 10%, or whose best doping isn't settled. A Seebeck mass is also null where the coefficient is under 10 μV/K in size."]}, "run_times": {"this_property": ["r²SCAN single point, 2 runs (18 atoms): 13 s (16 k-points) and 20 s (75 k-points) on 4 vCPUs (AMD EPYC).", "r²SCAN single point with band energies, 2 runs (18 atoms, 16 k-points): 9 s (bands at 17 k-points) and 11 s (bands at 31 k-points) on 16 vCPUs (AMD EPYC).", "r²SCAN+SOC single point with band energies, 3 runs (18 atoms, 16 k-points): from 27 s (bands at 12 k-points) to 77 s (bands at 40 k-points) on 16 vCPUs (Intel Xeon), summing to 2.4 min.", "r²SCAN+SOC single point with band energies, 3 runs (18 atoms, 16 k-points): from 2.7 min (bands at 174 k-points) to 6.0 min (bands at 173 k-points) on 16 vCPUs (Intel Xeon), summing to 14 min.", "BoltzTraP2, band interpolation and Boltzmann transport, 2 runs (18 atoms, 15 bands): 15 s (559 irreducible k-points) and 16 s (267 irreducible k-points) on 4 vCPUs (AMD EPYC).", "BoltzTraP2, band interpolation and search for valleys (18 atoms, 15 bands, 44 irreducible k-points): 3 s on 4 vCPUs (AMD EPYC).", "Together these used 4.6 vCPU-hours."]}}